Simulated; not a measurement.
{"formula": "Mg3ZnO4", "space_group": "P-43m", "property": "point defect", "of": {"defect": "Cl on O's site"}, "method": {"name": "HSE06 supercell at one k-point, with the atoms held where r²SCAN left them after a search in PBEsol, and corrected for its size", "program": "VASP 6.6.1, with our DFT code for the band gap and the permittivities, and pydefect 0.10.1 for the correction"}, "notes": ["Charges from +1 to −1 were calculated, in a supercell of 72 atoms whose images lie 10.2 Å apart. There, at one mean-value k-point, away from Γ, VASP relaxed ten defect structures with PBEsol, and then, with r²SCAN, the best at each charge that the defect held. A relaxation stops, often at its first step in the second functional, once it is predicted to gain under 4 meV more in the first or 8 meV in the second, and that gain is counted. One that runs out of steps may have up to 50 meV left. The size correction (after Kumagai and Oba) uses a static permittivity of 6.3.", "Only the nearest neighbours are listed, so longer bonds may be left out.", "The remaining notes are on the crystal's structure and ground state.", "The gap in r²SCAN is typically 20 to 30% too narrow, by our tests."], "caution": "Some of these results are doubtful; see the notes after them.", "structure": {"cell": {"a": 4.557}, "sites": [["Mg", "3c", 0, 0.5, 0.5], ["Zn", "1a", 0, 0, 0], ["O", "4e", 0.2518, 0.2518, 0.2518]], "relaxed_in": "r²SCAN", "starting_structure": "a calculated one from the Alexandria database"}, "values": {"host_band_gap_eV": 4.45, "stable_charges": [1, 0], "further_charges_may_be_stable": true, "transition_levels": [{"charges": "+1/0", "above_valence_band_eV": 4.33, "below_conduction_band_eV": 0.12, "kind": "shallow donor"}]}, "ground_state": {"method": "r²SCAN", "program": "our DFT code", "energy_above_hull_meV_per_atom": 107, "magnetic_order": "none"}, "notes_on_the_results": {"notes": ["VASP then ran HSE06 on two of the defect's structures and on the perfect cell, with the atoms held. Those are the states that were stable in r²SCAN or might become so, and the hybrid hasn't tested any other charge. The valence-band top is the perfect cell's highest level, moved by r²SCAN's step from its k-point to the true top, and the gap of 4.5 eV is HSE06's by our DFT code.", "As the Fermi level rises through the gap, the defect's charge goes from +1 to 0. (+1/0) is shallow: no deeper state of its electron was found, and a hydrogen-like model with a calculated band mass of 0.33 free-electron masses binds it by roughly 0.12 eV. No negative state was found to be stable in the gap.", "Counting from the valence-band top, the study from r²SCAN's energies, in the same gap, has (+1/0) shallow, about 0.12 eV from the conduction-band bottom by a hydrogen-like model.", "At a charge of +1, it has 3 Mg at 2.37 Å and 1 Zn at 2.38 Å, where O had 3 Mg at 1.97 Å and 1 Zn at 1.99 Å.", "In HSE06 some of the charge is in a band at a charge of 0, so that state is left out.", "At a charge of −1 the extra electrons spread widely from each of the search's usual starting structures that settled in PBEsol, whose conduction band lies too low. So four distorted starting structures were relaxed again at a k-point where that band lies 0.90 eV higher. None gave a settled structure with those electrons localised in the gap. A DX centre isn't ruled out.", "These further numbers aren't settled. A state at a charge of 0 isn't counted, since some of the charge is in a band. If it is counted, then by HSE06's own states, at +1 and 0, (+1/0) lies 0.29 eV inside the conduction band. The energy of so spread an electron depends on the cell. At its one k-point, the perfect crystal's lowest empty level lies 0.75 eV above the conduction-band bottom, and the electron gains up to 0.15 eV by exchange with itself.", "A shallow level's depth isn't the hybrid's own, since the model takes its mass and permittivity from the study in r²SCAN. HSE06 often makes so wide a gap too narrow, by a few tenths of an eV or, in the widest, by over 2 eV, so levels may lie further from one edge or both than is given, and one just inside the true gap may be missed.", "The remaining notes are on the crystal's structure and ground state.", "Another structure of this formula, one from the Materials Project in space group Pm-3m, lies 85 meV per atom below the crystal."], "on_the_method": {"known_error": "Twenty donors' levels were 0.13 eV from measured ones on average, but the eight deeper than 0.1 eV were 0.3 off and the worst 1.2."}}, "run_times": {"this_property": ["Our DFT code, r²SCAN single point (8 atoms, 5×5×5 k-mesh): 5 s on 4 vCPUs (AMD EPYC).", "Our DFT code, HSE06 single point with band energies (8 atoms, 54 k-points, bands at 1 k-point): 9 s on 16 vCPUs (AMD EPYC).", "Our DFT code, r²SCAN single point with band energies (8 atoms, 256 k-points, bands at 4 k-points): 7 s on 4 vCPUs (AMD EPYC).", "Our DFT code, r²SCAN DFPT Γ-point phonons, permittivity and Born charges with their ground state (8 atoms, 5×5×5 k-mesh, further k-points of its own for the field's response): 24 s on 4 vCPUs (AMD EPYC).", "pydefect, finite-size charge corrections, 10 runs: 2 to 3 s each on 4 vCPUs (AMD EPYC), summing to 25 s.", "Its runs, timed or not, include those on the perfect crystal, and the semilocal search for the defect's structures."]}}